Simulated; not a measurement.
{"formula": "Ti5Co6Ni", "space_group": "Immm", "property": "electric field gradients and quadrupole couplings", "method": {"name": "r²SCAN", "program": "our DFT code", "known_error": "In our tests on 74 crystals, none a known magnet or with a U, 83 quadrupole couplings lay typically 10% from the measured ones, but small ones can be far off, and in four salts with nearly degenerate d orbitals Fe's Mössbauer splittings were mostly 1.6 to 3 times too large."}, "notes": ["The gradients are for atoms at rest. Vzz is the tensor's principal value of largest size. A coupling is the size of eQVzz/h, for the isotope's tabulated quadrupole moment Q (Stone, IAEA, INDC(NDS)-0833, 2021). A site's number counts its element's sites in the structure's order.", "The gradient at Ni is less sure than the known error says. In our repeats of gradients over 0.3 × 10²¹ V/m² that passed our other checks, our DFT code's and VASP's sizes differed by over a quarter at 17 of 48 sites of Ni and 12 of 44 of Ir, against 4% of all others.", "The gradients are those of the magnetic state, whose order, uneven filling of the orbitals or slight distortion can give a site a gradient or an asymmetry that the structure's symmetry forbids. Where it makes a site's atoms differ, the largest is given. An NQR line leaves out the hyperfine field of that order, which would split it.", "The remaining notes are on the crystal's structure and ground state.", "r²SCAN puts the magnetic metals Cr, Fe and Co too low in energy beside many of their compounds, so one that has been made can seem unstable, most of all where that element is among its competing phases.", "r²SCAN can give a metal moments that are too large, or that the real one lacks, and can choose the wrong order."], "caution": "Some of these results are doubtful; see the notes after them.", "values": {"sites": {"Ti1": {"Vzz_1e21_V_per_m2": -2.39, "asymmetry": 0.39, "isotope": "49Ti", "quadrupole_coupling_size_MHz": 14.3, "highest_NQR_line_MHz": 3.01}, "Ti2": {"Vzz_1e21_V_per_m2": -0.6, "asymmetry": 0.59, "isotope": "49Ti", "quadrupole_coupling_size_MHz": 3.58, "highest_NQR_line_MHz": 0.739}, "Ti3": {"Vzz_1e21_V_per_m2": -0.18, "asymmetry": 0.8, "isotope": "49Ti", "quadrupole_coupling_size_MHz": 1.08, "highest_NQR_line_MHz": 0.215}, "Co1": {"Vzz_1e21_V_per_m2": 2.95, "asymmetry": 0.59, "Vzz_axis": "along c", "isotope": "59Co", "quadrupole_coupling_size_MHz": 30.0, "highest_NQR_line_MHz": 6.19}, "Co2": {"Vzz_1e21_V_per_m2": 1.32, "asymmetry": 0.33, "Vzz_axis": "at 29° to its shortest bond (to Ti)", "isotope": "59Co", "quadrupole_coupling_size_MHz": 13.4, "highest_NQR_line_MHz": 2.83}, "Ni": {"Vzz_1e21_V_per_m2": 3.72, "asymmetry": 0.7, "isotope": "61Ni", "quadrupole_coupling_size_MHz": 14.6, "highest_NQR_line_MHz": 7.86}}}, "structure": {"cell": {"a": 4.141, "b": 5.94, "c": 12.487}, "sites": [["Ti", "2a", 0, 0, 0], ["Ti", "4i", 0, 0, 0.3454], ["Ti", "4j", 0.5, 0, 0.1703], ["Co", "4h", 0, 0.2647, 0.5], ["Co", "8l", 0, 0.2474, 0.1687], ["Ni", "2d", 0.5, 0, 0.5]], "relaxed_in": "r²SCAN", "starting_structure": "a calculated one from the Alexandria database"}, "ground_state": {"method": "r²SCAN", "program": "our DFT code", "energy_above_hull_meV_per_atom": 56, "magnetic_order": "ferromagnetic"}, "notes_on_the_results": {"notes": ["By Löwdin's projections, Co1's d orbitals hold 7.82 electrons, and dxy + dx²−y² − (dxz + dyz)/2 − dz² is +0.05, with z along the axis of Vzz; Co2's d orbitals hold 7.81 electrons, and dxy + dx²−y² − (dxz + dyz)/2 − dz² is +0.02, with z along the axis of Vzz. These counts move charge from anions to cations, so they compare only between sites with like neighbours, and to about 0.03 electron. A positive imbalance makes Vzz more positive, but uneven p orbitals, which aren't counted, often outweigh it.", "At Ti1, Ti2, Ti3 and Ni, a coarser mesh of k-points may change the gradient by up to a quarter, or by 0.04 × 10²¹ V/m² where it is small.", "Where the asymmetry is near 1, Vzz's sign and axis say little."]}, "run_times": {"this_property": ["Our DFT code, r²SCAN single point with electric field gradients, 2 runs (12 atoms, spin-polarised): 62 s (560 k-points) and 97 s (1,125 k-points) on 16 vCPUs (AMD EPYC).", "Our DFT code, r²SCAN single point (12 atoms, 560 k-points, spin-polarised): 73 s on 16 vCPUs (AMD EPYC).", "Together these used 62 vCPU-minutes."]}}